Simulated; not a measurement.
{"formula": "SbSe", "space_group": "P-3m1", "property": "relaxed structure and formation energy", "method": {"name": "r²SCAN+rVV10", "program": "dft", "known_error": "On layered crystals in our tests, it missed measured formation enthalpies by 0.08 eV per atom and volumes by 1.9% on average. Its competing phases and elements may have used one too. Put on one zero, their energies agreed within 0.13 meV per atom in nine of ten, but about one magnetic run in fifty ended in another state."}, "notes": ["The values with spin–orbit coupling rest on a further run, with no atom moved. All the others leave it out.", "The hull is built from a list of measured and predicted phases of these elements, in the same method. Most of those were relaxed by a learned potential and then loosely by DFT, which in a few left the potential's cell as it was.", "A label such as Sb1 counts that element's sites, in the structure's order.", "The formation energy is relative to rhombohedral Sb and trigonal Se."], "caution": "Some of these results are doubtful; see the notes after them.", "structure": {"cell": {"a": 4.076, "c": 23.393}, "sites": [["Sb", "2c", 0, 0, 0.1244], ["Sb", "2d", "1/3", "2/3", 0.2826], ["Sb", "2d", "1/3", "2/3", 0.5345], ["Se", "2c", 0, 0, 0.3483], ["Se", "2d", "1/3", "2/3", 0.0596], ["Se", "2d", "1/3", "2/3", 0.796]], "relaxed_in": "r²SCAN+rVV10", "before_relaxation": {"source": "a calculated one, made by putting other elements into a structure from the Materials Project or the Crystallography Open Database and relaxing it with the learned potential PET-OMat", "space_group": "P-3m1", "cell": {"a": 4.12, "c": 24.791}, "sites": [["Sb", "2c", 0, 0, 0.128], ["Sb", "2d", "1/3", "2/3", 0.2784], ["Sb", "2d", "1/3", "2/3", 0.533], ["Se", "2c", 0, 0, 0.3406], ["Se", "2d", "1/3", "2/3", 0.0667], ["Se", "2d", "1/3", "2/3", 0.796]]}}, "values": {"formation_energy_eV_per_atom": -0.219, "energy_above_hull_meV_per_atom": 22, "cohesive_energy_eV_per_atom": 2.97, "band_gap_eV": 0.0, "states_at_fermi_level_per_eV_per_atom": 0.03, "unenhanced_sommerfeld_coefficient_mJ_per_K2_per_mol_of_atoms": 0.07, "density_g_per_cm3": 5.94, "volume_Å3_per_atom": 28.05, "magnetic_order": "none", "formation_energy_with_spin_orbit_eV_per_atom": -0.212, "band_gap_with_spin_orbit_eV": 0.0, "states_at_fermi_level_with_spin_orbit_per_eV_per_atom": 0.05, "dimensions_of_bonding": 2, "is_polar": false, "nearest_neighbours_Å": {"Sb–Se": 2.8, "Sb–Sb": 2.85}, "neighbours": {"Sb1": "6 Se (3 at 2.80 and 3 at 3.00 Å) [SbSe₆ octahedron, angles 86 to 93°]", "Sb2": "6 Se (3 at 2.81 and 3 at 2.99 Å) [SbSe₆ octahedron, angles 86 to 93°]", "Sb3": "3 Sb at 2.85 Å [trigonal pyramid]", "Se1": "3 Sb at 2.81 Å", "Se2": "3 Sb at 2.80 Å", "Se3": "6 Sb (3 at 2.99 and 3 at 3.00 Å)"}, "lowest_mixture_of_other_formulas": [{"formula": "Sb2Se3", "space_group": "Pnma", "share_of_atoms": 0.833, "formation_energy_eV_per_atom": -0.289, "structure_is_from": "the Materials Project"}, {"formula": "Sb", "share_of_atoms": 0.167}], "energy_above_that_mixture_meV_per_atom": 22}, "notes_on_the_results": {"notes": ["DFT reaches this structure both by itself and after a learned potential has taken the relaxation's first steps. No distortion of lower symmetry was looked for, except any that an order of spins or orbitals brings, so the crystal may be unstable against one.", "The states at the Fermi level are averaged over about 0.1 eV. Its bands overlap so little that this average may be what gives it most of them, so they and the Sommerfeld coefficient are only rough.", "Through their 6 Se, Sb1 and Sb2 each share edges with 9 Sb, and corners with 3 Sb (Sb–Se–Sb 180°).", "The strongest bonds, judged by their lengths, form layers, and the shortest contact between those is Sb–Se at 3.61 Å.", "Learned potentials relaxed some other structures of this formula and put them higher, and DFT didn't calculate them, so one may still be lower.", "No moments survive from a start with parallel spins.", "It has no gap, as the valence and conduction bands overlap, by at least 0.04 eV.", "With spin–orbit coupling it has no gap, as the valence and conduction bands overlap by at least 0.03 eV. Without it there is none, as they overlap by at least 0.04 eV. The two overlaps come from different k-points, so a change in them needn't all be the coupling's.", "Its bands, in r²SCAN+rVV10, touch or overlap only slightly, and that functional can close a real gap."]}, "run_times": {"relaxation_and_ground_state": ["r²SCAN+rVV10 single point, 4 runs (12 atoms, 36 k-points): from 8 s (light settings) to 13 s (spin-polarised) on 4 vCPUs (AMD EPYC), summing to 44 s.", "r²SCAN+rVV10 relaxation, 3 runs (12 atoms): from 10 s (98 k-points, 7 steps) to 14 s (144 k-points, 7 steps) on 16 vCPUs (AMD EPYC), summing to 34 s.", "r²SCAN+rVV10 relaxation, 2 runs (12 atoms, 36 k-points): 14 s (6 steps) and 14 s (4 steps) on 4 vCPUs (AMD EPYC).", "r²SCAN+rVV10 single point with band energies, 4 runs (12 atoms, 144 k-points): from 12 s (bands at 72 k-points) to 30 s (bands at 332 k-points) on 16 vCPUs (AMD EPYC), summing to 66 s.", "r²SCAN+rVV10 single point with density of states (12 atoms, 98 k-points, 784-point k-mesh for the density of states): 17 s on 16 vCPUs (AMD EPYC).", "r²SCAN+rVV10+SOC single point with density of states (12 atoms, 98 k-points, 784-point k-mesh for the density of states): 37 s on 16 vCPUs (AMD EPYC).", "r²SCAN+rVV10+SOC single point with band energies (12 atoms, 98 k-points, bands at 11 k-points): 19 s on 16 vCPUs (AMD EPYC).", "Together these used 51 vCPU-minutes."]}}